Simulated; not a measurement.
{"formula": "La8Au2Si", "space_group": "C2/m", "property": "optical response and colour of a metal", "method": {"name": "r²SCAN", "program": "dft", "known_error": "In our tests on 21 metals, its reflectance near 633 nm missed the measured one by 4 percentage points in the median, but by 19 to 28 in copper, TiN and AuAl₂, and in an earlier test by 38 in VN."}, "notes": ["The spectrum is that of independent particles, without local fields or spin–orbit coupling. The free electrons' damping isn't calculated, but taken as 0.1 eV. The transitions between bands are smeared by 0.1 eV, and their lifetimes, which would smooth peaks and dips, are left out.", "A reflectance is a flat surface's at normal incidence, and the colour is that of its mirror reflection in daylight. They and ε are means over polarisations. The film is free-standing and has that mean ε, and the sunlight is AM1.5G. The sphere is far smaller than the wavelength, and a value for a range is a mean over photon energy.", "r²SCAN misplaces the f levels of La, so the transitions from or to them are unreliable.", "The lowest plasmon is taken as the first energy at which ε₁ rises through zero with an ε₂ under 2, or under 5 if that zero is sharp. The strongest peak of energy loss can lie far higher. Over 8 eV ε₁ often grazes zero, so the plasmon can be many eV wide, and another zero could have counted. Its energy hasn't been tested against measurement."], "values": {"unscreened_plasma_energy_of_free_electrons_eV": 2.39, "least_unscreened_plasma_energy_over_polarisations_eV": 2.2, "polarisation_of_plasmon_and_onset": "in the direction in which the crystal conducts best", "lowest_plasmon_eV": 11.55, "interband_onset_eV": null, "reflectance_percent": {"450 nm": 60, "550 nm": 65, "633 nm": 65, "650 nm": 65}, "permittivity_at_633_nm": {"ε1": -9.8, "ε2": 23}, "interband_ε2": {"0.5 eV": 79, "0.75 eV": 63, "1 eV": 48, "1.25 eV": 41, "1.5 eV": 34, "2 eV": 22, "3 eV": 10, "5 eV": 5.0}, "plasmonic_quality_−ε1/ε2_at_633_nm": 0.43, "colour_CIELAB": {"L*": 84, "a*": -1, "b*": 4, "C*": 4}, "sunlight_absorbed_by_an_opaque_piece_percent": 34, "daylight_through_a_10_nm_film_percent": 22, "width_of_hyperbolic_range_eV": 0.0, "absorption_of_a_small_sphere_in_water_um2_per_um3": {"400 to 700 nm": 18, "700 to 1350 nm": 3.9}, "mean_interband_ε2_from_800_to_2500_nm": 51}, "structure": {"cell": {"a": 19.334, "b": 5.235, "c": 7.175, "beta": 110.25}, "sites": [["La", "4i", 0.0875, 0, 0.4637], ["La", "4i", 0.1705, 0, 1.0027], ["La", "4i", 0.2998, 0, 0.6506], ["La", "4i", 0.4831, 0, 0.2166], ["Au", "4i", 0.3308, 0, 0.2627], ["Si", "2a", 0, 0, 0]], "relaxed_in": "r²SCAN", "starting_structure": "a calculated one from the Alexandria database"}, "ground_state": {"method": "r²SCAN", "program": "dft", "energy_above_hull_meV_per_atom": 41, "magnetic_order": "none"}, "notes_on_the_results": {"notes": ["The free electrons' plasma energy is 2.39 eV (2.5 at 8° from a, 2.5 along b and 2.2 nearly perpendicular to the ab plane). The plasmon is given for light polarised in the direction in which the crystal conducts best. With the transitions between bands, the lowest plasmon lies at 11.55 eV, where that polarisation's ε₁ rises through zero and ε₂, with the free electrons' part, is 0.84.", "For light polarised in the direction in which the crystal conducts best, the ε₂ of the transitions between bands is already over 1 at 0.3 eV, the lowest energy that is looked at, so no onset is given. A clear window, in which it stays under 1 just above the plasmon, is looked for only where the plasmon lies under 5 eV.", "At 633 nm, depending on the polarisation, the reflectance runs from 64 to 66%, a contrast of 3 points by the unrounded values.", "The absorption of a small sphere of it in water has no strong, clear peak between 0.5 and 5 eV, but rises to 94 μm² per μm³ by 5 eV. The sphere's plasmon needs ε₁ near −3.5 and a small ε₂.", "From 0.37 eV to 1.21 eV, ε₁ is negative for one polarisation and positive for another. But to count as hyperbolic it has to be larger in size than ε₂ in both, and no such range is 0.05 eV wide. Within that stretch it comes nearest at 0.79 eV, where ε is −12 + 64i at 9° from a and 7.3 + 56i along b."]}, "run_times": {"this_property": ["r²SCAN single point with independent-particle optics (11 atoms, 200 k-points, 100-point k-mesh for the optics, 254 bands, k·p interpolation between the k-points): 77 s on 16 vCPUs (AMD EPYC)."]}}